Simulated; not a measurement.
{"material": "Pm-3n W(111) on R-3m Y₂C(0001)", "family": "joints between two conductors", "design": {"substrate": "Y2C", "film": "W Pm-3n", "fit": 1}, "method": "One abrupt interface between two stoichiometric slabs in vacuum, at 0 K, with the film strained to the substrate. Indices are on the axes of each space group's standard setting. Each crystal was relaxed beforehand in r²SCAN+rVV10 in VASP. The learned potential PET-MAD ranked its faces and endings, and with D3 chose the arrangement, and but for magnetic metals and some other magnets set the film's thinning and inner displacements and each slab's far face, which DFT holds as they are. r²SCAN+rVV10 in our DFT code (PAW, 480 eV, dipole correction) relaxed up to 6 Å on each side of the interface, and the same atoms of each slab alone, for up to three pairs of endings. The values are those of the pair with the highest work of separation less the cost of its two cuts, which is the potential's less what the bare slabs gain in DFT.", "check_against_measurements": {"summary": "The works were compared with published values for 30 pairs. The 6 pairs of solid elements, whose values rest on estimated surface energies, were 0.27 J/m² off (root mean square), but the 24 of a metal on a carbide, nitride or boride, mostly measured as liquid drops and then raised by 28% (the median by which the solid metals' calculated surface energies exceed their liquids' measured surface tensions), were 1.3 J/m² too high on average, and their differences hardly beat predicting none (1.15 against 1.26 J/m²). The work functions of 41 faces, nearly all of elements, were 0.31 eV off, and 0.11 eV too low on average. Works between other compounds, and the distance, are unchecked. About a fifth of the library was added after this comparison: most of its magnets, ordered alloys and semimetals, every crystal of over 24 atoms, and those with Pr, Nd or a noble gas.", "properties": {"work of separation": {"bar": "missed, with an error in a change of 1.18 J/m², against a bar of 0.45 and 1.44 for predicting no change", "least_change_taken_as_resolved": "1.45 J/m²"}, "contact potential": {"bar": "missed, with an error in a change of 0.41 eV, against a bar of 0.30 and 0.82 for predicting no change", "least_change_taken_as_resolved": "0.45 eV"}}}, "warnings": ["Nothing tests how far the two crystals would react in time, or whether this interface could be grown. Other faces, endings or oxygen contents can give very different values."], "substrate": {"formula": "Y2C", "space_group": "R-3m", "lattice_lengths_A": [3.61, 3.61, 18.305], "face": "(0001)", "cells_in_the_ending": 1, "outer_planes_before_relaxing": "Y, C at 1.3 Å, Y at 2.7 Å", "on_the_relaxed_bare_face": "each element's outermost atom lies at a depth of 0.0 Å for Y and 1.2 Å for C", "bare_work_function_eV": 4.0}, "film": {"formula": "W", "space_group": "Pm-3n", "lattice_lengths_A": [5.037, 5.037, 5.037], "face": "(111)", "cells_in_the_ending": 1, "outer_planes_before_relaxing": "W₃, W at 0.7 Å, W₃ at 1.5 Å, W at 2.2 Å", "note": "The lattice lengths are the unstrained crystal's, and the bare levels the strained film's.", "bare_work_function_eV": 4.46}, "fit": "1 cell of W(111) on 4 of Y₂C(0001), with [01-1] along [1-210], in 45.1 Å² and 56 atoms; the film is strained by +1.4% and +1.4% in the plane and −1.1% along its normal", "values": {"work_of_separation_J_per_m2": 3.32, "shortest_distance_across_A": 3.14, "contact_potential_eV": 0.47}, "standard_errors": {}, "definitions": {"work_of_separation_J_per_m2": "The energy to part the interface into two relaxed slabs, with the film still strained.", "shortest_distance_across_A": "The shortest distance between an atom of the substrate and one of the film.", "contact_potential_eV": "The film's work function less the substrate's, on the bare faces that join."}, "search": ["the learned potential PET-MAD, with D3's dispersion, relaxed 32 placings of 2 pairs of endings, and has a work of separation of 3.39 J/m² for this one", "Y₂C ends, before relaxing and in one cell of its face, in Y, C at 1.3 Å, Y at 2.7 Å", "W ends, before relaxing and in one cell of its face, in W₃, W at 0.7 Å, W₃ at 1.5 Å, W at 2.2 Å"], "other_endings": ["in the same DFT with W ending in W, W₃ at 0.7 Å, W at 1.5 Å, W₃ at 2.2 Å, which ranks 0.10 J/m² behind: contact potential +0.31 eV and work of separation 3.22 J/m², with a bare work function of 4.30 eV for W and W–Y nearest across (its joined cell's furthest atom, of W, moved 0.33 Å)"], "bonding": "shortest distance across 3.14 Å (W–Y, the film's atom first); contacts within 1.17 times their covalent radii and 0.7 Å of both atoms' shortest: W–Y 33.2 per nm² at 3.14–3.62 Å", "structure": {"cell_A": [[7.22, 0.0, 0.0], [-3.61, 6.253, 0.0], [0.0, 0.0, 34.56]], "symbols": "Y C Y Y C Y Y C Y Y C Y Y C Y Y C Y Y C Y Y C Y W W W W W W W W W W W W W W W W W W W W W W W W W W W W W W W W", "substrate_atoms": 24, "positions_from_the_learned_potential_A": [[0.02, 2.1, 6.56], [1.82, 1.06, 7.86], [0.02, 0.01, 9.24], [1.78, 1.03, 12.68], [7.21, 0.01, 13.89], [-0.09, 1.93, 15.47], [-1.79, 5.22, 6.56], [0.01, 4.18, 7.86], [-1.79, 3.14, 9.24], [-0.05, 4.11, 12.69], [5.39, 3.12, 14.05], [-1.66, 5.21, 15.47], [3.63, 2.1, 6.56], [5.43, 1.06, 7.86], [3.63, 0.01, 9.24], [5.36, 1.08, 12.68], [-0.04, 6.24, 13.9], [3.51, 2.21, 15.48], [1.82, 5.22, 6.56], [3.62, 4.18, 7.86], [1.82, 3.14, 9.24], [3.64, 4.16, 12.69], [1.78, 3.1, 13.91], [1.79, 5.2, 15.19], [1.77, 5.19, 28.0], [3.65, 2.93, 27.38], [-0.82, 1.71, 27.38], [-1.13, 4.69, 27.39], [1.77, 1.02, 26.84], [3.54, 5.15, 26.16], [4.53, 0.49, 26.16], [0.85, 3.68, 26.15], [5.38, 3.11, 25.36], [-0.01, 1.0, 24.67], [-0.94, 5.75, 24.67], [2.64, 2.57, 24.67], [1.77, 5.19, 23.96], [-0.05, 3.11, 23.25], [4.48, 4.66, 23.25], [4.48, 1.55, 23.25], [1.77, 1.02, 22.52], [-0.03, 5.19, 21.8], [2.67, 3.63, 21.8], [6.27, 0.5, 21.8], [5.38, 3.11, 21.05], [3.53, 1.04, 20.38], [0.87, 2.54, 20.38], [-2.7, 5.73, 20.38], [1.77, 5.19, 19.75], [3.63, 3.11, 18.89], [6.26, 1.58, 18.89], [-0.96, 4.63, 18.89], [1.77, 1.03, 18.08], [3.49, 5.41, 17.77], [4.33, 0.3, 17.77], [1.12, 3.61, 17.76]], "relaxed_positions_A": [[0.02, 2.1, 6.56], [1.82, 1.06, 7.86], [0.02, 0.01, 9.24], [1.79, 1.03, 12.64], [7.22, 0.01, 13.87], [-0.07, 1.96, 15.44], [-1.79, 5.22, 6.56], [0.01, 4.18, 7.86], [-1.79, 3.14, 9.24], [-0.04, 4.12, 12.66], [5.4, 3.12, 14.04], [-1.7, 5.21, 15.44], [3.63, 2.1, 6.56], [5.43, 1.06, 7.86], [3.63, 0.01, 9.24], [5.38, 1.08, 12.66], [-0.04, 6.24, 13.88], [3.53, 2.18, 15.44], [1.82, 5.22, 6.56], [3.62, 4.18, 7.86], [1.82, 3.14, 9.24], [3.65, 4.16, 12.66], [1.81, 3.09, 13.87], [1.79, 5.2, 15.13], [1.78, 5.2, 28.03], [3.66, 2.93, 27.41], [-0.81, 1.71, 27.41], [-1.12, 4.7, 27.41], [1.78, 1.03, 26.87], [3.55, 5.15, 26.19], [4.54, 0.5, 26.19], [0.86, 3.69, 26.18], [5.39, 3.11, 25.39], [0.0, 1.01, 24.7], [-0.93, 5.75, 24.7], [2.65, 2.57, 24.7], [1.78, 5.2, 23.99], [-0.04, 3.11, 23.28], [4.49, 4.66, 23.28], [4.49, 1.56, 23.28], [1.78, 1.03, 22.57], [-0.04, 5.19, 21.84], [2.69, 3.62, 21.84], [6.29, 0.52, 21.84], [5.39, 3.11, 21.08], [3.55, 1.06, 20.41], [0.86, 2.55, 20.42], [-2.69, 5.73, 20.42], [1.78, 5.2, 19.83], [3.62, 3.14, 18.93], [6.25, 1.57, 18.92], [-0.92, 4.63, 18.93], [1.78, 1.03, 18.16], [3.44, 5.49, 17.79], [4.3, 0.23, 17.79], [1.21, 3.62, 17.79]], "largest_force_eV_per_A": 0.061}, "run_times": ["structure search with the learned potential PET-MAD and D3 (56 atoms): 129 s on 16 vCPUs (Intel Xeon).", "r²SCAN+rVV10 relaxation of a slab in our DFT code, 2 runs (24 to 56 atoms): 122 to 490 s each on 16 vCPUs (AMD EPYC).", "r²SCAN+rVV10 single point of a slab in our DFT code, 2 runs (24 to 56 atoms): 64 to 254 s each on 16 vCPUs (AMD EPYC).", "r²SCAN+rVV10 relaxation of a slab in our DFT code, 3 runs (32 to 56 atoms): 68 to 221 s each on 16 vCPUs (AMD EPYC).", "r²SCAN+rVV10 single point of a slab in our DFT code, 3 runs (32 to 56 atoms): 30 to 158 s each on 16 vCPUs (AMD EPYC)."]}